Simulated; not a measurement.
{"formula": "Ca2ScCrO6", "space_group": "P2_1/c", "property": "magnetic ground state among collinear orders", "method": {"name": "r²SCAN+U (U = 1 eV on Cr)", "program": "dft", "known_error": "On oxides and halides with a U in our tests, it told rightly whether a magnet has a net moment or is an antiferromagnet in 158 of 184, missed measured ordered moments by 0.3 μB on average, and gave an order to 10 of 11 that really have none. Its competing phases and elements may have used any of our builds. Put on one zero, their energies agreed within 0.13 meV per atom in nine of ten, but about one magnetic run in fifty ended in another state."}, "notes": ["The moments are spins alone, and a site's is that within a sphere whose radius is about 0.4 of its atom's shortest bond.", "A label such as O2 counts that element's sites, in the structure's order."], "caution": "Some of these results are doubtful; see the notes after them.", "values": {"magnetic_order": "ferromagnetic", "kind_of_order_is_decided_in_this_method": true, "net_moment_μB_per_formula_unit": 1.0, "magnetisation_T": 0.1, "site_moments_μB": {"Cr": 0.97, "O2": -0.07}, "list_of_orders": [{"order": "parallel spins", "energy_meV_per_magnetic_atom": 0}, {"order": "spins opposed in none of the Cr–Cr pairs at 5.35 Å, 1/4 at 5.41 Å and half at 5.49 Å", "energy_meV_per_magnetic_atom": 3.8}, {"order": "spins opposed in none of the Cr–Cr pairs at 5.35 Å, half at 5.41 Å and none at 5.49 Å", "energy_meV_per_magnetic_atom": 6.9}, {"order": "spins opposed in none of the Cr–Cr pairs at 5.35 Å, half at 5.41 Å and all at 5.49 Å", "energy_meV_per_magnetic_atom": 7.8}, {"order": "spins opposed in all of the Cr–Cr pairs at 5.35 Å, all at 5.41 Å and none at 5.49 Å", "energy_meV_per_magnetic_atom": 8.7}]}, "structure": {"cell": {"a": 5.346, "b": 5.494, "c": 9.327, "beta": 124.47}, "sites": [["Ca", "4e", 0.2599, 0.0494, 0.7512], ["Sc", "2a", 0, 0, 0], ["Cr", "2d", 0.5, 0, 0.5], ["O", "4e", 0.1816, 0.0241, 0.262], ["O", "4e", 0.2647, 0.6885, 0.0395], ["O", "4e", 0.3526, 0.216, 0.0448]], "relaxed_in": "r²SCAN+U (U = 1 eV on Cr)", "starting_structure": "a calculated one from the Alexandria database"}, "ground_state": {"method": "r²SCAN+U", "program": "dft", "energy_above_hull_meV_per_atom": 84}, "notes_on_the_results": {"notes": ["By their coarse meshes of k-points, the list's energies can be several meV off.", "This is the lowest state found from 15 collinear starts. The list's distances and energies, per Cr, are from rougher runs with fewer k-points, on the structure relaxed from parallel spins. With the full k-points, and relaxed only where that promised a gain, the best other state of short period (spins opposed in all of the pairs at 5.35 Å, all at 5.41 Å and none at 5.49 Å) lies 8.7 meV per Cr higher. An order that turns over less often, as with two layers up and two down, or unevenly, as with one spin in four, lies closer to parallel spins, at +3.8 meV per Cr with the full k-points, but isn't counted as the best other state. At least one more order whose period is longer than the shortest in its direction lies closer too, and isn't counted either. The gap depends on the magnetic order: on the k-points of the final runs in r²SCAN+U, an order with opposed spins at +8.7 meV per Cr has a gap about 0.4 eV wider than the given order's. The list leaves out further states, from +9.0 up.", "The electrons with a U may settle in several states, and this is the lowest that a search found in this cell.", "In our tests on oxides of tetravalent or pentavalent Cr, so narrow a gap in r²SCAN with a U was typically a quarter of HSE06's. So it may be several times too narrow, though the only one that we could set against measurement was too wide."]}}